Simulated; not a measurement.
{"formula": "Sc4Ru2CuSn", "space_group": "R-3m", "property": "plasma frequency and Fermi velocity", "method": {"name": "r²SCAN", "program": "The DFT code and BoltzTraP2 26.3.1", "known_error": "In our tests on 28 metals, its plasma frequencies missed the measured ones by 13% in the median and were mostly too high, most of all in the magnets Fe and FeSn, at 1.7 and 2.6 times the measured."}, "notes": ["BoltzTraP2 interpolated the bands from 396 irreducible k-points. The sums over the Fermi surface are at 300 K, without spin–orbit coupling. The plasma frequency is Drude's, unscreened. All electrons are taken to have one mean free path λ, which isn't calculated. Correlations that make electrons heavier are left out."], "values": {"plasma_frequency_eV": 3.63, "rms_fermi_velocity_1e5_m_per_s": 3.96, "resistivity_times_mean_free_path_1e-16_ohm_m2": 16.4, "lowest_plasma_frequency_eV": 3.62, "highest_plasma_frequency_eV": 3.64, "resistivity_times_mean_free_path_along_best_axis_1e-16_ohm_m2": 16.3, "resistivity_times_mean_free_path_along_worst_axis_1e-16_ohm_m2": 16.5}, "structure": {"cell": {"a": 4.649, "c": 22.855}, "sites": [["Sc", "6c", 0, 0, 0.1178], ["Sc", "6c", 0, 0, 0.3694], ["Ru", "6c", 0, 0, 0.2488], ["Cu", "3a", 0, 0, 0], ["Sn", "3b", 0, 0, 0.5]], "relaxed_in": "r²SCAN", "starting_structure": "a calculated one from the Alexandria database"}, "ground_state": {"method": "r²SCAN", "program": "dft", "energy_above_hull_meV_per_atom": 82, "magnetic_order": "none"}, "notes_on_the_results": {"notes": ["The plasma frequency is 3.62 eV in the ab plane and 3.64 along c, with a root mean square of 3.63. On their own k-mesh, these sums have 0.57 states per eV and atom at the Fermi level.", "The resistivity times λ is 16.3 × 10⁻¹⁶ Ω m² in the ab plane and 16.5 along c, with a harmonic mean of 16.4."]}, "run_times": {"this_property": ["r²SCAN single point with band energies, 2 runs (8 atoms, 338 k-points): 14 s (bands at 58 k-points) and 21 s (bands at 144 k-points) on 4 vCPUs (AMD EPYC).", "r²SCAN single point with band energies, 3 runs (8 atoms, 338 k-points): from 11 s (bands at 396 k-points) to 15 s (bands at 320 k-points) on 16 vCPUs (AMD EPYC), summing to 40 s.", "BoltzTraP2, band interpolation and Boltzmann transport, 3 runs (8 atoms): from 4 s (3 bands, 58 irreducible k-points) to 4 s (4 bands, 396 irreducible k-points) on 4 vCPUs (AMD EPYC), summing to 12 s.", "Together these used 14 vCPU-minutes."]}}